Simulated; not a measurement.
{"material": "amorphous Ge₃₆Te₃₅Se₂₉", "nominal_atomic_percent": {"Ge": 36.0, "Se": 29.0, "Te": 35.0}, "how_its_cells_were_made": "A learned potential (a NEP) cooled 6 melts of about 100 atoms (starting temperature 1200 K) at 0.7 K/ps, under 0.3 GPa, and another, PET-MAD, annealed them. VASP, in r²SCAN+rVV10 without spin, then relaxed each glass's atoms and volume at 0 K. The melts were cooled under a load, which was chosen to bring six trial glasses near their measured densities. So fast a quench leaves more disorder than a real glass has, and the composition may really crystallise or unmix.", "cell": "Number 3 of 6. One cell's values scatter about the glass's.", "atoms_in_the_cell": {"Ge": 36, "Se": 29, "Te": 35}, "structure": {"method": "A learned potential's quench, last relaxed in r²SCAN+rVV10 by our DFT code.", "cubic_cell_side_angstrom": 14.562, "positions_angstrom": {"Ge": [[2.38, 8.92, 1.98], [12.91, 11.3, 7.75], [7.48, 1.78, 0.25], [3.97, 6.43, 4.72], [5.75, 0.31, 5.64], [9.94, 8.03, 3.54], [7.89, 6.1, 9.87], [8.11, 13.13, 8.43], [7.21, 13.23, 12.82], [13.79, 2.69, 0.65], [2.43, 3.37, 10.15], [11.95, 8.62, 9.8], [3.95, 9.77, 13.47], [12.8, 6.29, 1.01], [12.7, 11.58, 11.55], [5.47, 10.93, 6.18], [8.14, 0.52, 2.37], [9.11, 1.38, 11.51], [9.91, 9.28, 8.38], [3.41, 2.73, 3.99], [11.67, 4.95, 7.94], [1.94, 0.32, 1.36], [6.5, 8.3, 1.24], [9.65, 12.99, 5.02], [14.1, 3.71, 8.51], [8.45, 3.63, 9.34], [12.37, 10.91, 4.11], [1.53, 5.32, 2.16], [10.28, 8.81, 11.59], [2.28, 10.18, 6.8], [2.45, 6.8, 8.29], [7.83, 1.67, 5.92], [0.06, 0.06, 12.63], [12.1, 5.12, 11.75], [4.24, 6.68, 11.01], [1.32, 12.52, 4.03]], "Se": [[8.5, 9.67, 10.27], [9.37, 13.64, 11.9], [3.86, 1.73, 1.87], [12.83, 1.49, 13.37], [3.22, 10.81, 4.67], [8.13, 9.61, 14.38], [5.92, 0.55, 13.52], [14.48, 7.04, 2.55], [1.22, 8.01, 6.61], [13.89, 9.84, 10.39], [9.39, 2.53, 13.59], [11.97, 4.06, 1.39], [7.11, 1.89, 10.31], [11.49, 8.88, 5.15], [1.44, 4.08, 4.19], [12.91, 6.45, 9.63], [7.97, 3.78, 7.01], [4.2, 10.19, 8.17], [0.19, 3.42, 10.89], [2.12, 0.71, 13.57], [9.47, 0.18, 6.91], [14.11, 12.36, 13.3], [0.05, 10.32, 3.76], [11.04, 10.59, 12.97], [1.99, 4.38, 7.89], [5.76, 13.52, 7.58], [12.14, 12.76, 5.64], [2.24, 12.61, 1.66], [8.72, 2.35, 3.81]], "Te": [[11.02, 11.61, 1.95], [3.45, 11.91, 12.09], [3.19, 0.87, 5.79], [3.84, 6.56, 1.95], [1.28, 4.08, 14.49], [10.79, 2.51, 9.86], [14.05, 1.41, 7.11], [14.33, 1.01, 2.59], [1.65, 8.78, 13.93], [9.37, 6.79, 7.67], [7.87, 12.03, 0.49], [3.23, 0.9, 10.02], [12.1, 13.21, 9.6], [0.7, 14.34, 10.08], [4.23, 4.23, 11.83], [8.58, 10.9, 6.76], [13.32, 7.04, 13.17], [6.39, 13.49, 3.49], [0.85, 12.24, 7.37], [9.55, 6.31, 12.12], [5.1, 6.51, 8.51], [4.72, 10.37, 1.36], [9.18, 5.6, 3.95], [12.21, 2.76, 5.46], [10.99, 8.17, 1.16], [6.28, 4.02, 0.92], [5.9, 12.02, 10.95], [5.79, 8.13, 12.5], [7.67, 9.46, 3.48], [6.15, 8.08, 5.38], [12.9, 5.41, 5.63], [10.71, 14.34, 2.54], [1.82, 7.53, 10.69], [8.57, 5.5, 1.16], [5.39, 4.16, 4.73]]}}, "density": {"method": "The volume that VASP's r²SCAN+rVV10 gave after the learned potential's quench.", "known_error": "It was about 4% under the measured density in 32 chalcogenide glasses and films.", "g_per_cm3": 5.04}, "thermal_conductivity": {"method": "Calculated by the harmonic theory of Allen and Feldman, in r²SCAN+rVV10 without spin, by our plane-wave PAW DFT code. That relaxed the cell's atoms again at its volume, to 0.003 eV/Å, and found its force constants by perturbation theory, at 300 eV and Γ. They were interpolated to 4×4×4 wavevectors, with the long-ranged forces of the Born charges. A mode's diffusivity sums its couplings to the others by the heat flux, and we gave that sum's delta function a Gaussian's standard deviation of 0.34 meV, which is four spacings of the lower half of the modes. The modes have Bose–Einstein statistics, and the structure is frozen at every temperature. Anharmonicity, the long free paths of sound waves, any electrons' heat and a film's interfaces are left out.", "known_error": "It usually reads low, and it failed its check on changes. For about 35 chalcogenide glasses and films at room temperature, it gave a median of about 0.75 of the measured value, and 0.6 to 1.15 for eight in ten. Most bulk selenides read about 0.7, as did Ge₂Sb₂Te₅, the best-measured film, while one laboratory's films and two Te-rich glasses mostly read high. It followed the changes among bulk Ge–Ga–Se glasses, but among like tellurides it did worse than assuming none. Other temperatures are unchecked, and many such glasses soften or crystallise below 600 K.", "at_300_k_w_per_m_k": 0.147, "along_x_y_and_z_at_300_k_w_per_m_k": [0.136, 0.162, 0.143], "by_temperature_w_per_m_k": {"100 K": 0.135, "150 K": 0.142, "200 K": 0.145, "250 K": 0.146, "300 K": 0.147, "400 K": 0.148, "500 K": 0.148, "600 K": 0.148}}, "dielectric_response": {"method": "Perturbation theory in r²SCAN+rVV10 by our DFT code, on one shifted k-point, with the ions' part from the harmonic modes at Γ. One soft mode can dominate that part in a cell.", "known_error": "These weren't checked against measurements, and defect levels in a quenched cell's gap can inflate them. In 99 chalcogenide cells the electronic constant was a median 6% above that of a method in VASP, and the static one 9%. In this cell, the program warned that the k-points may be too few for this response.", "electronic_dielectric_constant": 12.3, "static_dielectric_constant": 18.7, "mean_born_charges_e": {"Ge": 2.28, "Se": -1.84, "Te": -0.81}}, "run_times": ["r²SCAN+rVV10 relaxation, perturbation theory with a field and Allen–Feldman sums in our DFT code (100 atoms): 1,064 s on 16 vCPUs (AMD EPYC)."]}